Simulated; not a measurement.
{"formula": "LaTa3O9", "space_group": "Pnma", "property": "vacancy", "of": {"defect": "Ta vacancy", "charge": 0}, "method": {"name": "r²SCAN supercell, relaxed in a fixed cell", "program": "dft", "known_error": "In 25 pure metals the vacancy's energy was 0.3 eV from the measured one on average and up to 1.1 eV off, and five vacancies other than O's in compounds with a gap were 0.2 to 1.1 eV too low; no alloy or metallic compound was checked, and of magnetic compounds only two oxides, whose O vacancies were 0.3 and 0.9 eV too high."}, "notes": ["Only the neutral defect was calculated, though in a crystal with a gap a charged one may cost less.", "An element's sites are numbered in the order in which the structure lists them.", "The values leave out spin–orbit coupling.", "The remaining notes are on the crystal's structure and ground state.", "In a wide-gap oxide of Ti, V, Nb, Ta, Mo or W, the gap in r²SCAN is typically 0 to 15% below the measured edge of absorption, by our tests."], "structure": {"cell": {"a": 6.589, "b": 7.685, "c": 12.528}, "sites": [["La", "4c", 0.0486, 0.25, 0.5231], ["Ta", "4a", 0, 0, 0], ["Ta", "8d", 0.2188, 0.0022, 0.2836], ["O", "4c", 0.1918, 0.25, 0.3186], ["O", "4c", 0.2938, 0.25, 0.7959], ["O", "4c", 0.4364, 0.25, 0.5204], ["O", "8d", 0.0271, 0.0327, 0.1565], ["O", "8d", 0.0899, 0.017, 0.6657], ["O", "8d", 0.2165, 0.5278, 0.4568]], "relaxed_in": "r²SCAN", "starting_structure": "a measured one from the Crystallography Open Database"}, "values": {"formation_energy_with_its_atom_put_in_its_element_eV": null, "element_as": null, "change_of_net_moment_muB": null}, "ground_state": {"method": "r²SCAN", "program": "dft", "energy_above_hull_meV_per_atom": 0, "magnetic_order": "none"}, "notes_on_the_results": {"notes": ["Its energy isn't settled. One La lies 8.3 Å away, about as far as the supercell reaches, yet its bond to one O, which is 6.7 Å from the defect, goes from 2.82 to 3.12 Å. So the distortion may be that of the defect and its copies together, and a lone one's may differ. In a supercell of 104 atoms that repeats every 10.1 Å, the calculation gave 14.85 eV for the vacancy on Ta1, against bcc Ta (space group Im-3m). The cell's net moment changed by 1.00 μB. A lone vacancy's energy in this crystal may be very different, so nothing here counts as a value. A learned potential (PET-OMat) gave DFT its first guess. 12 further starting structures for DFT had a new bond or two between the vacancy's anions. Those gave no clearly lower form."]}, "run_times": {"this_property": ["The learned potential PET-OMat, relaxations of a supercell with a vacancy (103 atoms, 2 defect positions): 4.1 min on 16 vCPUs (AMD EPYC).", "r²SCAN relaxation in a fixed cell, 32 runs (4 k-points): from 55 s (103 atoms, 10 steps) to 4.0 min (103 atoms, 38 steps) on 16 vCPUs (AMD EPYC), summing to 63 min.", "r²SCAN single point, 35 runs: from 16 s (52 atoms, 32 k-points) to 2.3 min (103 atoms, 16 k-points, spin-polarised) on 16 vCPUs (AMD EPYC), summing to 29 min.", "r²SCAN single point (52 atoms, 8 k-points): 23 s on 4 vCPUs (AMD EPYC).", "Together these used 26 vCPU-hours.", "Its runs, timed or not, include those on the perfect crystal, but not any shared ones behind its element's energy."]}}